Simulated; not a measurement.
{"formula": "CsMn4S8", "space_group": "R-3m", "property": "relaxed structure and formation energy", "method": {"name": "r²SCAN+rVV10", "program": "dft"}, "notes": ["A learned potential took the relaxation's first steps, and DFT finished it. No distortion of lower symmetry was looked for, except any that an order of spins or orbitals brings, so the crystal may be unstable against one.", "The hull is built from a list of measured and predicted phases of these elements, in the same method. Most of those were relaxed by a learned potential and then loosely by DFT, which in a few left the potential's cell as it was.", "In our tests the cohesive energies of 22 transition metals missed by 0.4 eV per atom on average, and a compound carries its elements' errors in proportion.", "The states at the Fermi level are averaged over about 0.1 eV.", "A label such as Mn1 counts that element's sites, in the structure's order.", "The formation energy is relative to bcc Cs, antiferromagnetic δ-Mn (lower in r²SCAN+rVV10 than its usual form) and orthorhombic S₈.", "Our list of phases has no other structure of this formula, so none was compared.", "Without a U, r²SCAN+rVV10 can turn an insulating sulfide or selenide with moments into a metal, as r²SCAN did GaV₄S₈ in our tests, though most such metals had no gap in HSE06 either.", "r²SCAN+rVV10 can give a metal moments that are too large, or that the real one lacks, and can choose the wrong order."], "caution": "Some of these results are doubtful; see the notes after them.", "structure": {"cell": {"a": 6.755, "c": 25.547}, "sites": [["Cs", "3a", 0, 0, 0], ["Mn", "3b", 0, 0, 0.5], ["Mn", "9d", 0.5, 0, 0.5], ["S", "6c", 0, 0, 0.218], ["S", "18h", 0.1694, 0.8306, 0.5514]], "relaxed_in": "r²SCAN+rVV10", "before_relaxation": {"source": "a calculated one from the Alexandria database", "space_group": "R-3m", "cell": {"a": 6.703, "c": 25.874}, "sites": [["Cs", "3a", 0, 0, 0], ["Mn", "3b", 0, 0, 0.5], ["Mn", "9d", 0.5, 0, 0.5], ["S", "6c", 0, 0, 0.2177], ["S", "18h", 0.1661, 0.8339, 0.5507]]}}, "values": {"formation_energy_eV_per_atom": -0.934, "energy_above_hull_meV_per_atom": 0, "cohesive_energy_eV_per_atom": 3.95, "band_gap_eV": 0.0, "states_at_fermi_level_per_eV_per_atom": 0.29, "unenhanced_sommerfeld_coefficient_mJ_per_K2_per_mol_of_atoms": 0.68, "density_g_per_cm3": 3.01, "volume_Å3_per_atom": 25.88, "magnetic_order": "ferrimagnetic", "kind_of_order_is_decided_in_this_method": false, "net_moment_μB_per_formula_unit": 5.21, "dimensions_of_bonding": 3, "is_polar": false, "nearest_neighbours_Å": {"Mn–S": 2.34, "Cs–S": 3.51}, "neighbours": {"Cs": "6 S at 3.51 Å", "Mn1": "6 S at 2.38 Å [MnS₆ octahedron]", "Mn2": "6 S (4 at 2.34 and 2 at 2.35 Å) [MnS₆ octahedron]", "S1": "3 Mn at 2.35 Å", "S2": "3 Mn (2 at 2.34 and 1 at 2.38 Å) and 1 Cs at 3.51 Å"}, "shortest_distances_of_other_pairs_Å": {"Mn–Mn": 3.38}, "lowest_mixture_of_other_formulas": [{"formula": "MnS2", "space_group": "P-3m1", "share_of_atoms": 0.676, "formation_energy_eV_per_atom": -0.8, "structure_is_by_analogy": true}, {"formula": "Cs2Mn3S4", "space_group": "Ibam", "share_of_atoms": 0.247, "formation_energy_eV_per_atom": -1.342, "structure_is_from": "the Materials Project"}, {"formula": "Cs2S5", "space_group": "P2_12_12_1", "share_of_atoms": 0.077, "formation_energy_eV_per_atom": -0.779, "structure_is_from": "the Materials Project"}], "energy_above_that_mixture_meV_per_atom": -1}, "notes_on_the_results": {"notes": ["Through its 6 S, each Mn shares edges with 6 Mn. That count leaves out Cs.", "The relaxed crystal is itself among the listed phases, one from Alexandria.", "The magnetic order is undecided, since the lowest states are too close to rank with confidence."], "on_the_method": {"known_error": "On compounds with a large volume per atom in our tests, it missed measured formation enthalpies by 0.06 eV per atom and volumes by 1.7% on average. Its competing phases and elements may have used any of our builds. Put on one zero, their energies agreed within 0.13 meV per atom in nine of ten, but about one magnetic run in fifty ended in another state."}}, "run_times": {"relaxation_and_ground_state": ["The learned potential PET-OMat, first guess at the structure, which DFT may not use (13 atoms): 9 s on 4 vCPUs (AMD EPYC).", "r²SCAN+rVV10 single point (13 atoms, 36 k-points, spin-polarised): 6 s on 4 vCPUs (AMD EPYC).", "r²SCAN+rVV10 single point, 15 runs (spin-polarised): from 7 s (13 atoms, 108 k-points, light settings) to 2.0 min (26 atoms, 196 k-points) on 16 vCPUs (Intel Xeon), summing to 6.3 min.", "r²SCAN+rVV10 relaxation, 5 runs (spin-polarised): from 20 s (13 atoms, 196 k-points, 5 steps) to 81 s (26 atoms, 72 k-points, 6 steps) on 16 vCPUs (Intel Xeon), summing to 3.5 min.", "r²SCAN+rVV10 single point with band energies, 2 runs (13 atoms, 392 k-points, spin-polarised): 28 s (bands at 90 k-points) and 30 s (bands at 19 k-points) on 16 vCPUs (Intel Xeon).", "Together these used 2.9 vCPU-hours."]}}